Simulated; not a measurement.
{"formula": "Ba3MgIr2O9", "space_group": "P-3m1", "property": "band gap", "method": {"name": "HSE06, without phonons or spin–orbit coupling", "program": "dft", "known_error": "In our tests HSE06 left no gap in two magnets that are measured to have one of about 1 eV or more."}, "notes": ["The calculation keeps the crystal's symmetry, so it could miss a gap that needs orbitals or charges to order, or atoms to pair.", "Spin–orbit coupling, which is left out, can open a gap in a partly filled 4d or 5d shell.", "An atomic sphere holds only a third to three quarters of a 4d or 5d ion's spin.", "The remaining notes are on the crystal's structure and ground state.", "Without a U, r²SCAN can turn an insulating oxide or halide with moments into a metal.", "The magnetic orders were compared without spin–orbit coupling, which is strong on Ir, and can change which is lowest.", "r²SCAN can give a metal moments that are too large, or that the real one lacks, and can choose the wrong order."], "caution": "The crystal's structure or ground state is in some doubt; see the notes after the results.", "structure": {"cell": {"a": 5.705, "c": 6.996}, "sites": [["Ba", "1a", 0, 0, 0], ["Ba", "2d", "1/3", "2/3", 0.3388], ["Mg", "1b", 0, 0, 0.5], ["Ir", "2d", "1/3", "2/3", 0.833], ["O", "3e", 0.5, 0, 0], ["O", "6i", 0.1726, 0.8274, 0.6748]], "relaxed_in": "r²SCAN", "starting_structure": "a calculated one from the Alexandria database"}, "values": {"band_gap_eV": 0.0, "sizes_of_the_largest_moments_within_atomic_spheres_μB": {"Ir": 0.85, "O": 0.23}}, "ground_state": {"method": "r²SCAN", "program": "dft", "energy_above_hull_meV_per_atom": 9, "band_gap_eV": 0.0, "band_gap_with_spin_orbit_eV": 0.0, "magnetic_order": "antiferromagnetic"}, "notes_on_the_results": {"notes": ["The remaining notes are on the crystal's structure and ground state.", "The Ir ions lie on a symmetry axis and, by a rough count from the net moment, may have their d level partly filled, and no run started from a Jahn–Teller distortion that alternates from ion to ion. So r²SCAN could have missed a gap that needs such a distortion, or an order of the orbitals or charges.", "Spin–orbit coupling takes the ground state's density of states at the Fermi level from 0.17 to 0.23 per eV per atom.", "By the formula's charges, its Ir has four 5d electrons, and in an octahedron spin–orbit coupling usually leaves such an ion with no moment (J = 0). So the real crystal may well have no moments on Ir, and no order of them. In our tests K₂OsBr₆ and Ba₂YIrO₆ kept their moments even with the coupling, though both are really non-magnetic (Warzanowski et al., doi:10.1103/PhysRevB.108.125120, 2023; and Hammerath et al., arXiv:1707.06027, 2017)."]}, "run_times": {"this_property": ["HSE06 single point with band energies, 2 runs (30 atoms, 50 k-points, bands at 6 k-points, spin-polarised): 86 to 90 s each on 32 vCPUs (AMD EPYC).", "PBEsol+U single point, 4 runs (30 atoms, 9 k-points, spin-polarised): 11 to 47 s each on 4 vCPUs (AMD EPYC), summing to 1.9 min.", "PBEsol+U search for the lowest filling of the orbitals (30 atoms, 9 k-points, spin-polarised, light settings): 4.8 min on 4 vCPUs (AMD EPYC).", "Together these used 2.0 vCPU-hours."]}}